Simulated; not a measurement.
{"formula": "Rb2K2ZnAs2", "space_group": "R-3m", "property": "spin–orbit splittings at the band edges", "method": {"name": "r²SCAN with spin–orbit coupling", "program": "dft", "known_error": "In our tests on 11 semiconductors with no atom heavier than tellurium, r²SCAN's split-off energies were typically 5% under the measured ones (in Carrier and Wei, arXiv:cond-mat/0403409), while its gaps are usually too narrow, and its spin splittings have had only one test against measurement (Sakano et al., arXiv:1205.3005)."}, "notes": ["The bands, and so the gap, were made self-consistent with spin–orbit coupling, with no atom moved.", "The crystal has an inversion, which with time reversal keeps every level twofold, so no band's spins are split.", "Coordinates of k are in the reciprocal axes of the conventional cell."], "caution": "The crystal's structure or ground state is in some doubt; see the notes after the results.", "values": {"r²SCAN_gap_without_the_coupling_eV": 1.12, "r²SCAN_gap_with_the_coupling_eV": 1.12, "valence_top_at": "zone-boundary point k = (0, 0.5, 1)", "conduction_bottom_at": "Γ", "valence_spin_splitting_meV": 0, "valence_spin_splitting_coefficient_α_eV_Å": 0, "conduction_spin_splitting_meV": 0, "conduction_spin_splitting_coefficient_α_eV_Å": 0}, "structure": {"cell": {"a": 5.863, "c": 26.546}, "sites": [["Rb", "6c", 0, 0, 0.381], ["K", "6c", 0, 0, 0.2087], ["Zn", "3a", 0, 0, 0], ["As", "6c", 0, 0, 0.086]], "relaxed_in": "r²SCAN+rVV10", "starting_structure": "a calculated one, made by putting other elements into a structure from the Materials Project or the Crystallography Open Database and relaxing it with the learned potential PET-OMat"}, "ground_state": {"method": "r²SCAN+rVV10", "program": "dft", "energy_above_hull_meV_per_atom": 6, "magnetic_order": "none"}, "notes_on_the_results": {"notes": ["Without the coupling, neither edge is a threefold level that lies clear of the other bands, so no split-off energy is given.", "The remaining notes are on the crystal's structure and ground state.", "At its size, the gap in r²SCAN+rVV10 is typically 20 to 40% too narrow, by our tests, and can be under half the real one."]}, "run_times": {"this_property": ["r²SCAN single point, 2 runs (7 atoms): 6 s (32 k-points) and 10 s (196 k-points) on 4 vCPUs (Intel Xeon).", "r²SCAN single point with band energies, 2 runs (7 atoms, 32 k-points): 6 s (bands at 19 k-points) and 13 s (bands at 40 k-points) on 4 vCPUs (Intel Xeon).", "r²SCAN+SOC single point with band energies (7 atoms, 32 k-points, with a search for the band edges over many further k-points): 8 s on 16 vCPUs (Intel Xeon).", "Together these used 4.5 vCPU-minutes."]}}